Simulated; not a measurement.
{"material": "amorphous Zr₄₇Al₃₁Hf₁₁Y₁₁ oxynitride with 12% N", "nominal_atomic_percent": {"Al": 11.53, "Hf": 4.09, "N": 7.54, "O": 55.27, "Y": 4.09, "Zr": 17.48}, "how_its_cells_were_made": "The learned potential PET-MAD-S 1.6 cooled 6 melts of about 100 atoms (starting temperature 3500 to 4100 K) at 77 to 91 K/ps, with its pressure corrected to DFT's, to 45% of their starting temperature, and then to 300 K in a few ps. VASP, in r²SCAN+rVV10 without spin, then relaxed each glass's atoms and volume at 0 K. Springs kept the hot anions from pairing. So fast a quench leaves more disorder than a real glass has, and the composition may really crystallise or unmix.", "cell": "Number 2 of 6. One cell's values scatter about the glass's.", "atoms_in_the_cell": {"Al": 11, "Hf": 4, "N": 7, "O": 54, "Y": 4, "Zr": 17}, "structure": {"method": "A learned potential's quench, last relaxed in r²SCAN+rVV10 by our DFT code.", "cubic_cell_side_angstrom": 10.645, "positions_angstrom": {"Al": [[9.86, 8.06, 0.04], [8.37, 6.78, 2.37], [5.78, 7.17, 1.69], [3.8, 5.5, 2.64], [9.2, 8.04, 4.88], [3.37, 1.97, 6.54], [6.3, 6.37, 4.57], [0.5, 6.87, 6.35], [6.1, 0.21, 8.28], [3.13, 1.55, 9.42], [10.58, 5.66, 9.65]], "Hf": [[5.36, 2.92, 1.12], [4.79, 6.89, 7.81], [8.07, 0.55, 5.76], [0.58, 3.1, 0.81]], "N": [[6.03, 9.01, 1.68], [9.51, 4.28, 10.46], [7.23, 6.14, 1.08], [0.6, 9.19, 6.82], [7.68, 7.48, 3.93], [3.43, 7.66, 9.17], [9.05, 9.88, 4.57]], "O": [[1.03, 0.04, 4.29], [9.31, 7.24, 6.44], [3.82, 9.47, 4.14], [6.53, 7.25, 8.66], [3.02, 10.39, 9.41], [9.64, 1.89, 5.03], [7.44, 4.15, 7.99], [4.35, 8.84, 7.12], [0.58, 6.73, 0.33], [6.66, 3.44, 2.68], [8.58, 9.26, 10.14], [1.64, 2.45, 6.17], [9.65, 2.83, 2.27], [3.03, 2.77, 8.16], [5.29, 6.36, 3.14], [10.05, 3.38, 7.62], [1.32, 4.37, 9.68], [9.47, 5.47, 2.69], [4.84, 1.12, 7.54], [7.09, 2.31, 5.66], [9.43, 8.01, 1.78], [0.16, 7.43, 4.38], [2.53, 6.5, 3.44], [1.67, 1.79, 10.32], [2.27, 7.53, 5.96], [8.72, 0.1, 1.97], [6.92, 4.79, 4.94], [3.93, 4.4, 4.06], [6.31, 10.56, 4.21], [1.42, 4.64, 1.77], [9.15, 6.83, 9.5], [3.15, 5.41, 7.47], [4.63, 2.26, 10.0], [5.93, 9.95, 9.71], [4.18, 7.1, 0.94], [3.46, 10.16, 1.27], [6.76, 10.06, 6.85], [4.41, 2.11, 2.7], [0.92, 1.31, 1.96], [0.56, 6.11, 8.02], [9.35, 0.46, 7.3], [5.16, 5.09, 9.11], [9.36, 1.44, 10.4], [4.13, 4.52, 1.21], [7.01, 3.57, 10.59], [4.7, 3.49, 6.42], [4.27, 1.43, 5.04], [2.67, 0.17, 6.67], [1.37, 8.62, 2.28], [5.03, 6.59, 5.8], [1.07, 5.17, 5.75], [0.41, 9.04, 9.68], [6.19, 1.0, 1.34], [7.11, 1.51, 8.88]], "Y": [[9.38, 8.89, 8.03], [8.62, 3.89, 5.88], [3.1, 5.64, 10.18], [1.38, 10.36, 0.54]], "Zr": [[3.09, 5.67, 5.45], [7.69, 0.24, 0.12], [5.48, 3.09, 4.46], [1.85, 8.8, 4.19], [0.58, 0.57, 6.19], [7.33, 5.74, 9.66], [1.39, 4.08, 7.56], [2.37, 9.05, 7.89], [0.68, 6.5, 2.37], [8.27, 4.09, 1.6], [8.79, 2.83, 9.12], [5.49, 3.22, 8.25], [4.4, 8.96, 10.56], [10.08, 1.0, 3.21], [4.74, 0.13, 2.65], [4.79, 10.25, 5.79], [7.56, 9.44, 3.03]]}}, "density": {"method": "The volume that VASP's r²SCAN+rVV10 gave after the learned potential's quench.", "known_error": "It was 4% from the measured density (root mean square) in 45 oxide glasses and dense films.", "g_per_cm3": 5.34}, "thermal_conductivity": {"method": "Calculated by the harmonic theory of Allen and Feldman, in r²SCAN+rVV10 without spin, by our plane-wave PAW DFT code. That relaxed the cell's atoms again at its volume, to 0.003 eV/Å, and found its force constants by perturbation theory, at 500 eV and Γ. They were interpolated to 4×4×4 wavevectors, with the long-ranged forces of the Born charges. A mode's diffusivity sums its couplings to the others by the heat flux, and we gave that sum's delta function a Gaussian's standard deviation of 1.3 meV, which is four spacings of the lower half of the modes. The modes have Bose–Einstein statistics, and the structure is frozen at every temperature. Anharmonicity, the long free paths of sound waves, any electrons' heat and a film's interfaces are left out.", "known_error": "It usually reads low, and it failed its check on films. For about 55 bulk oxide glasses at room temperature, it gave a median 0.8 of the measured value, and 0.65 to 1.1 for eight in ten. About a quarter of those were measured as diffusivities, which we multiplied by our own heat capacities. For 19 oxide and nitride films the median was 0.8 too, but that range was 0.5 to 1.6, and it predicted the changes between one laboratory's films no better than assuming none. In–Zn and In–Ga–Zn oxides read 0.45 to 0.75, and no oxide of Hf or Zr could be checked. Other temperatures are nearly unchecked, and the cold values can be much lower still, as Si₃N₄'s was at 100 K.", "at_300_k_w_per_m_k": 0.946, "along_x_y_and_z_at_300_k_w_per_m_k": [0.964, 0.877, 0.998], "by_temperature_w_per_m_k": {"100 K": 0.445, "150 K": 0.633, "200 K": 0.773, "250 K": 0.874, "300 K": 0.946, "400 K": 1.04, "500 K": 1.09, "600 K": 1.12}}, "dielectric_response": {"method": "Perturbation theory in r²SCAN+rVV10 by our DFT code, on a shifted 2×2×2 mesh, with the ions' part from the harmonic modes at Γ. One soft mode can dominate that part in a cell.", "known_error": "These weren't themselves checked against measurements. In 356 oxide cells both constants were a median 2% above those of a method in VASP, whose static constant erred by about 25% against measured oxides. That one was 1.6 to 1.8 times too high for five of nine films with much La or Zr, and only 0.4 to 0.6 of the four highest measured constants, those of Nb₂O₅, SrTa₂O₆, LaLuO₃ and a bismuth borate.", "electronic_dielectric_constant": 4.36, "static_dielectric_constant": 20.0, "mean_born_charges_e": {"Al": 2.86, "Hf": 4.67, "N": -2.88, "O": -2.38, "Y": 3.97, "Zr": 4.88}}, "run_times": ["r²SCAN+rVV10 relaxation, perturbation theory with a field and Allen–Feldman sums in our DFT code (97 atoms): 488 s on 16 vCPUs (AMD EPYC)."]}